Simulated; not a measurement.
{"formula": "NaI3O8", "space_group": "P-4", "property": "point defect", "of": {"defect": "interstitial O"}, "method": {"name": "HSE06 supercell at one k-point, with the atoms held where r²SCAN left them after a search in PBEsol, and corrected for its size", "program": "VASP 6.6.1, with our DFT code for the band gap and the permittivities, and pydefect 0.10.1 for the correction"}, "notes": ["Charges from +2 to −2 were calculated, in a supercell of 48 atoms whose images lie 10.0 Å apart. There, at one mean-value k-point, away from Γ, VASP relaxed 18 defect structures with PBEsol, and then, with r²SCAN, the best at each charge that the defect held. A relaxation stops, often at its first step in the second functional, once it is predicted to gain under 4 meV more in the first or 8 meV in the second, and that gain is counted. One that runs out of steps may have up to 50 meV left. The size correction (after Kumagai and Oba) uses a static permittivity of 7.1 to 17.6 by axis.", "Each charge's spin was chosen at a k-point that splits degenerate levels, and in PBEsol unless another came close there, so a higher one may be the true one. Only its likeliest places were calculated, so a lower one may have been missed. Only the nearest neighbours are listed, so longer bonds may be left out.", "The remaining notes are on the crystal's structure and ground state.", "The gap in r²SCAN is typically 20 to 30% too narrow, by our tests."], "caution": "Some of these results are doubtful; see the notes after them.", "values": {"host_band_gap_eV": 4.65, "stable_charges": [2, 1, -2], "further_charges_may_be_stable": true, "transition_levels": [{"charges": "+2/+1", "above_valence_band_eV": 1.53, "below_conduction_band_eV": 3.12}, {"charges": "+1/-2", "above_valence_band_eV": 2.12, "below_conduction_band_eV": 2.53}]}, "structure": {"cell": {"a": 8.15, "c": 5.766}, "sites": [["Na", "1a", 0, 0, 0], ["Na", "1c", 0.5, 0.5, 0], ["I", "2g", 0, 0.5, 0.1059], ["I", "4h", 0.23, 0.2482, 0.613], ["O", "4h", 0.0133, 0.2257, 0.6583], ["O", "4h", 0.0891, 0.7343, 0.1412], ["O", "4h", 0.1675, 0.4472, 0.3017], ["O", "4h", 0.2682, 0.4272, 0.7873]], "relaxed_in": "r²SCAN", "starting_structure": "a calculated one from the Materials Project"}, "ground_state": {"method": "r²SCAN", "program": "our DFT code", "energy_above_hull_meV_per_atom": 0, "magnetic_order": "none"}, "notes_on_the_results": {"notes": ["VASP then ran HSE06 on five of the defect's structures and on the perfect cell, with the atoms held. Those are the states that were stable in r²SCAN or might become so, and the hybrid hasn't tested any other charge. The valence-band top is the perfect cell's highest level, moved by r²SCAN's step from its k-point to the true top, and the gap of 4.6 eV is HSE06's by our DFT code. These values leave out spin–orbit coupling, which narrows the ground state's gap by 0.09 eV.", "As the Fermi level rises through the gap, the defect's charge goes from +2 to +1, then −2. (+2/+1) lies 1.53 eV above the valence-band top and 3.12 eV below the conduction-band bottom. (+1/−2) lies 2.12 eV above the valence-band top and 2.53 eV below the conduction-band bottom. It takes more than one electron at once (negative U), and there the charge 0 lies 0.07 eV higher and −1 lies 0.24 eV higher.", "Counting from the valence-band top, the study from r²SCAN's energies, in the same gap, has (+2/+1) at 1.50 eV; (+1/−2) at 2.05 eV.", "At a charge of −2, it has 1 I at 1.83 Å and 1 Na at 2.42 Å, and one O atom has moved 1.3 Å away from it. At a charge of +1, with one unpaired electron and 95% of the atoms' spin on two O, it has 1 O at 1.30 Å. At a charge of +2, with two unpaired electrons and 97% of the atoms' spin on two O, it has 1 O at 1.21 Å, and one Na atom has moved 1.0 Å away from it.", "At a charge of 0, HSE06 leaves a force of 1.0 eV/Å, net of any in the perfect cell, on an atom of a localised state that misses being stable by 0.07 eV, so that state might gain up to some tenths of an eV by relaxing.", "At a charge of −2 at least one starting structure didn't settle, or rearranged the whole cell, and is left out.", "HSE06 often makes so wide a gap too narrow, by a few tenths of an eV or, in the widest, by over 2 eV, so levels may lie further from one edge or both than is given, and one just inside the true gap may be missed."], "on_the_method": {"known_error": "This sort of defect wasn't checked systematically, but donors' levels deeper than 0.1 eV were 0.3 eV from measured ones on average, and anion vacancies' 0.5 eV."}}, "run_times": {"this_property": ["Our DFT code, r²SCAN single point (24 atoms, 24 k-points): 20 s on 4 vCPUs (Intel Xeon).", "Our DFT code, HSE06 single point with band energies (24 atoms, 16 k-points, bands at 2 k-points): 1.9 min on 16 vCPUs (AMD EPYC).", "Our DFT code, r²SCAN single point with band energies (24 atoms, 54 k-points, bands at 4 k-points): 25 s on 4 vCPUs (AMD EPYC).", "Our DFT code, r²SCAN DFPT Γ-point phonons, permittivity and Born charges with their ground state (24 atoms, 24 k-points, 96-point k-mesh for the field's response in a reduced basis): 22 min on 16 vCPUs (Intel Xeon).", "pydefect, finite-size charge corrections, 21 runs: 1 to 3 s each on 4 vCPUs, summing to 31 s.", "Its runs, timed or not, include those on the perfect crystal, and the semilocal search for the defect's structures."]}}